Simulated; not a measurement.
{"formula": "Sb6O13", "space_group": "P2_1/m", "property": "band gap", "method": {"name": "HSE06, without phonons or spin–orbit coupling, but for the values that name the coupling", "program": "dft", "known_error": "In our tests on 31 oxides and halides of Zn, Cd, Ga, In, Ge, Sn or Sb, HSE06's gap was nearly always narrower than the measured one, by 0.55 eV on average."}, "notes": ["The change that spin–orbit coupling makes to the gap is from HSE06 made self-consistent with it.", "Coordinates of k are in the reciprocal axes of the conventional cell."], "values": {"band_gap_eV": 2.85, "gap_type": "indirect", "valence_top_at": "zone-boundary point k = (0.5, 0, −0.5)", "conduction_bottom_at": "Γ", "least_direct_gap_eV": 2.93, "least_direct_gap_at": "Γ", "band_gap_with_spin_orbit_eV": 2.86, "least_direct_gap_with_spin_orbit_eV": 2.94}, "structure": {"cell": {"a": 7.317, "b": 7.338, "c": 10.212, "beta": 91.02}, "sites": [["Sb", "2a", 0, 0, 0], ["Sb", "2b", 0.5, 0, 0], ["Sb", "2c", 0, 0, 0.5], ["Sb", "2e", 0.2362, 0.25, 0.2757], ["Sb", "2e", 0.247, 0.25, 0.7475], ["Sb", "2e", 0.7386, 0.25, 0.7467], ["O", "2e", 0.0224, 0.25, 0.4199], ["O", "2e", 0.0519, 0.25, 0.1334], ["O", "2e", 0.4931, 0.25, 0.6842], ["O", "2e", 0.5047, 0.25, 0.0685], ["O", "2e", 0.9909, 0.25, 0.8336], ["O", "4f", 0.1853, 0.0534, 0.6287], ["O", "4f", 0.1917, 0.5486, 0.3689], ["O", "4f", 0.2862, 0.0586, 0.8848], ["O", "4f", 0.3017, 0.55, 0.1265]], "relaxed_in": "r²SCAN", "starting_structure": "a calculated one from the Materials Project"}, "ground_state": {"method": "r²SCAN", "program": "dft", "energy_above_hull_meV_per_atom": 56, "band_gap_eV": 2.13, "band_gap_with_spin_orbit_eV": 2.13, "magnetic_order": "none"}, "run_times": {"this_property": ["HSE06 single point with band energies (38 atoms, 24 k-points, bands at 4 k-points): 84 s on 32 vCPUs (Intel Xeon).", "HSE06 single point with band energies (38 atoms, 8 k-points, bands at 1 k-point): 66 s on 16 vCPUs (Intel Xeon).", "HSE06+SOC single point with band energies (38 atoms, 8 k-points, bands at 1 k-point): 5.4 min on 32 vCPUs (Intel Xeon).", "Together these used 3.9 vCPU-hours."]}}